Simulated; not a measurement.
{"formula": "Sr2Ti2Sb2OF2", "space_group": "I4/mmm", "property": "core-level shift in X-ray photoemission", "of": {"line": "O 1s", "reference": "IrO₂, in space group 136"}, "method": {"name": "r²SCAN without spin–orbit coupling, with a core electron lifted to the Fermi level on one atom in a supercell of 108 atoms, and the valence electrons relaxed (ΔSCF). Our own script subtracts the reference crystal's result", "program": "VASP 6.6.1", "known_error": "Our only tests on magnets were ten lines of Fe, Co, Ni, NiO, Co₃Sn₂S₂, CuBi₂O₄ and VN (to which r²SCAN gives moments), of which divalent Cu's lay 1.5 eV below the measured one, and the others from 0.7 below to 0.4 above, while in ionic oxides without moments most lines were about 1 eV too high."}, "notes": ["The spins were started in the crystal's antiferromagnetic order. The reference, IrO₂, is calculated with no moments allowed, so any shift includes what the moments themselves do.", "A positive shift is a higher binding energy than the reference's. The initial-state part is from the level's depth in the ground state, and the screening part is positive where the hole is screened less well than in the reference. Satellites, vibrations and surfaces are left out.", "The level's depth is from the crystal's own cell, and the screening part from two runs of the supercell with the same settings, with the hole and without. There the hole's atom is a species of its own, and the others may have softer PAW files.", "The reference was calculated at its measured structure.", "The remaining notes are on the crystal's structure and ground state.", "Without a U, r²SCAN can turn an insulating oxide or halide with moments into a metal.", "r²SCAN can give a metal moments that are too large, or that the real one lacks, and can choose the wrong order."], "caution": "Some of these results are doubtful; see the notes after them.", "structure": {"cell": {"a": 4.118, "c": 20.983}, "sites": [["Sr", "4e", 0, 0, 0.1838], ["Ti", "4c", 0, 0.5, 0], ["Sb", "4e", 0, 0, 0.4041], ["O", "2a", 0, 0, 0], ["F", "4d", 0, 0.5, 0.25]], "relaxed_in": "r²SCAN", "starting_structure": "a calculated one from the Materials Project"}, "values": {"binding_energy_from_the_fermi_level_eV": 530.76, "binding_energy_shift_eV": 0.76, "initial_state_part_eV": 0.27, "screening_part_eV": 0.49, "counted_from": "the Fermi level", "reference_counted_from": "the Fermi level"}, "ground_state": {"method": "r²SCAN", "program": "our DFT code", "energy_above_hull_meV_per_atom": 0, "magnetic_order": "antiferromagnetic"}, "notes_on_the_results": {"notes": ["A magnetic oxide or halide that has no gap here may be a false metal, whose orbitals can rearrange throughout the supercell once the hole lowers the symmetry, and so make the hole too cheap. A cell of 54 atoms gives the same cost within 0.1 eV, which shows no sign of such a rearrangement. It doesn't tell whether the real crystal has a gap.", "The remaining notes are on the crystal's structure and ground state.", "In its magnetic order, a distortion strains the crystal by up to 0.6% and shifts atoms by up to 0.05 Å, which is averaged out in the structure that is given."]}, "run_times": {"this_property": ["VASP, r²SCAN ground state with its core levels, 2 runs: 61 s (6 atoms, 1,408 k-points) and 37 min (18 atoms, 240 k-points, spin-polarised) on 16 vCPUs (AMD EPYC).", "VASP, r²SCAN ΔSCF core-level binding energy from a ground state and a core-hole run, 3 runs: from 15 min (48 atoms, 75 k-points) to 98 min (54 atoms, 36 k-points, spin-polarised) on 16 vCPUs, summing to 3.2 h.", "Together these used 61 vCPU-hours.", "Its runs, timed or not, include those on its reference."]}}